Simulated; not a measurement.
{"formula": "Ga2Br2Cl", "space_group": "P-1", "property": "refractive index and optical absorption", "method": {"name": "r²SCAN+rVV10 by independent particles, moved to HSE06's gap, without excitons, local fields, phonons or spin–orbit coupling", "program": "dft", "known_error": "In our tests on 54 crystals with direct gaps over 1.2 eV, it missed the refractive index measured below the gap by 3% on average, while Abbe numbers were about a quarter too high, and absorption near the edge was often only half the measured."}, "notes": ["Local fields would lower the index and the absorption most for light polarised perpendicular to its layers. In our tests on four layered semiconductors, that index less the one within the layers was 0.2 to 0.6 too high, so a large birefringence may be half the real one, and a small one many times too small or of the wrong sign.", "The onsets share the error of HSE06's gap. In our tests on 31 oxides and halides of Zn, Cd, Ga, In, Ge, Sn or Sb, HSE06's gap was nearly always narrower than the measured one, by 0.55 eV on average.", "Coordinates of k are in the reciprocal axes of the conventional cell.", "The remaining notes are on the crystal's structure and ground state.", "The gap of a halide in r²SCAN+rVV10 is typically 25 to 35% too narrow, by our tests."], "caution": "The crystal's structure or ground state is in some doubt; see the notes after the results.", "structure": {"cell": {"a": 5.979, "b": 7.539, "c": 7.093, "alpha": 69.32, "beta": 68.42, "gamma": 79.12}, "sites": [["Ga", "2i", 0.0454, 0.2589, 0.5055], ["Ga", "2i", 0.1162, 0.007, 0.814], ["Br", "2i", 0.3048, 0.5274, 0.3214], ["Br", "2i", 0.5402, -0.0238, 0.751], ["Cl", "2i", 0.0823, 0.7112, 0.7776]], "relaxed_in": "r²SCAN+rVV10", "starting_structure": "a calculated one from the Alexandria database"}, "values": {"refractive_index_at_long_wavelengths": 2.2, "electronic_permittivity": 4.86, "refractive_index_at_589_nm": 2.4, "refractive_index_at_589_nm_by_polarisation": {"at 24° from b": 2.16, "at 33° from a": 2.31, "nearly perpendicular to the ab plane": 2.71}, "birefringence_at_long_wavelengths": 0.257, "birefringence_at_589_nm": 0.548, "abbe_number": null, "onset_of_direct_absorption_at_1_per_μm_eV": 2.64, "onset_above_band_gap_eV": 0.25, "onset_of_direct_absorption_at_10_per_μm_eV": 2.71, "direct_absorption_at_589_nm_per_μm": 0, "efficiency_of_an_ideal_solar_cell_0.5_μm_thick_by_direct_absorption_percent": 8.8}, "ground_state": {"method": "r²SCAN+rVV10", "program": "dft", "energy_above_hull_meV_per_atom": 18, "magnetic_order": "none"}, "notes_on_the_results": {"notes": ["Every transition is moved up by 0.47 eV, which makes the least direct gap 2.64 eV, as in HSE06. The band gap in HSE06 is 2.39 eV, and without phonons nothing is absorbed between the two.", "The transition across r²SCAN+rVV10's least direct gap, at a point near k = (0.1, −0.26, 0.08), is allowed: its Kane energy 2|p|²/m is 2.41 eV, as a mean over polarisations.", "Some polarisation reaches 1 per μm at 2.64 eV, and at 3.73 eV all of them do, a spread of 1.09 eV. The first polarisation lies nearly perpendicular to the ab plane and the last at 28° from b, 89° apart.", "Up to 10 eV, the mean ε₂, smoothed by 0.1 eV, has peaks of 3.6 at 3.0 eV, 2.6 at 3.8 eV, 5.9 at 5.6 eV and 5.5 at 6.4 eV.", "The mean index rises by 0.3232 from 656 to 486 nm, for an Abbe number of 4.3, which doesn't count, since the crystal absorbs at or near those wavelengths.", "Sunlight (AM1.5G) offers 7.6 mA/cm² above the band gap of 2.39 eV, of which a film 500 nm thick on a mirror, with no reflection at its front, absorbs 4.6 by direct transitions. With only the radiative loss of a perfect absorber with that gap, a film's efficiency would be 8.8%.", "The remaining notes are on the crystal's structure and ground state.", "The crystal's relaxation moved far from the starting structure."]}, "run_times": {"this_property": ["HSE06 single point with band energies (10 atoms, 36 k-points, bands at 3 k-points): 15 s on 16 vCPUs (Intel Xeon).", "r²SCAN+rVV10 single point with independent-particle optics (10 atoms, 60 k-points, 30-point k-mesh for the optics, 97 bands, k·p interpolation between the k-points): 60 s on 4 vCPUs (Intel Xeon).", "r²SCAN+rVV10 single point with independent-particle optics (10 atoms, 60 k-points, 1 k-point for the optics, 19 empty bands): 21 s on 4 vCPUs (AMD EPYC).", "Together these used 9.4 vCPU-minutes."]}}